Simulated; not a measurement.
{"formula": "NiH3IO6·6H2O", "space_group": "Pc", "property": "Bader charges", "method": {"name": "r²SCAN+rVV10, with Bader's analysis of the density", "program": "our DFT code", "known_error": "In our tests on over 100 crystals, our DFT code's and VASP's mean charges of an element differed by 0.01 e in the median, and by about 0.3 e at most, in perchlorates, where our DFT code's match a calculation with all the electrons."}, "notes": ["Sites are numbered by element in the order of the structure's list, and are given only where an element's atoms differ by 0.05 e or more.", "A Bader charge is not an oxidation state: in a salt it's usually smaller, and in an alloy it also counts how the atoms share the space.", "Our own script averages the atoms' charges, and gives any maximum of the density on a bond between two like atoms of a non-metal or metalloid to those atoms.", "The values leave out spin–orbit coupling.", "The remaining notes are on the crystal's structure and ground state.", "Without a U, the gap in r²SCAN+rVV10 of a compound with moments on an open d shell can be several times too narrow.", "r²SCAN+rVV10 can choose the wrong magnetic order, or give one to a crystal that really has none."], "caution": "The crystal's structure or ground state is in some doubt; see the notes after the results.", "structure": {"cell": {"a": 5.094, "b": 9.711, "c": 10.31, "beta": 116.9}, "sites": [["Ni", "2a", -0.0101, 0.2118, -0.001], ["H", "2a", -0.0081, 0.4205, 0.831], ["H", "2a", 0.032, 0.1177, 0.2477], ["H", "2a", 0.0417, 0.3672, 0.2723], ["H", "2a", 0.0494, 0.275, 0.7724], ["H", "2a", 0.2887, 0.01, 0.4893], ["H", "2a", 0.3094, 0.4305, 0.1427], ["H", "2a", 0.4542, 0.2965, 0.2305], ["H", "2a", 0.4615, 0.3307, 0.9367], ["H", "2a", 0.4988, 0.1344, 0.7686], ["H", "2a", 0.5349, 0.3827, 0.5767], ["H", "2a", 0.5349, 0.0999, 0.0715], ["H", "2a", 0.5363, 0.1853, 0.4129], ["H", "2a", 0.6906, 0.0025, 0.8389], ["H", "2a", 0.7259, 0.4371, 0.0023], ["H", "2a", 0.9888, 0.0116, 0.6464], ["I", "2a", 0.036, 0.2835, 0.4976], ["O", "2a", 0.0801, 0.3288, 0.8599], ["O", "2a", 0.1199, 0.1738, 0.6558], ["O", "2a", 0.2356, 0.1729, 0.4266], ["O", "2a", 0.2642, 0.3395, 0.1698], ["O", "2a", 0.3232, 0.0894, 0.0095], ["O", "2a", 0.3735, 0.3986, 0.6053], ["O", "2a", 0.6861, 0.1746, 0.3756], ["O", "2a", 0.6751, 0.3382, 0.9964], ["O", "2a", 0.7026, 0.1013, 0.8236], ["O", "2a", 0.8125, 0.4016, 0.542], ["O", "2a", 0.9288, 0.086, 0.1458], ["O", "2a", 0.932, 0.3991, 0.3244]], "relaxed_in": "r²SCAN+rVV10", "starting_structure": "a calculated one from the Materials Project"}, "values": {"mean_charges_e": {"Ni": 1.4, "H": 0.64, "I": 3.66, "O": -1.22}, "charges_of_unlike_sites_e": {"O1": -1.26, "O2": -1.19, "O3": -1.19, "O4": -1.24, "O5": -1.26, "O6": -1.2, "O7": -1.21, "O8": -1.26, "O9": -1.24, "O10": -1.18, "O11": -1.26, "O12": -1.18}, "mean_basin_volumes_Å3": {"Ni": 8.8, "H": 1.6, "I": 8.5, "O": 15.5}}, "ground_state": {"method": "r²SCAN+rVV10", "program": "our DFT code", "energy_above_hull_meV_per_atom": 5, "magnetic_order": "ferromagnetic", "kind_of_order_is_decided_in_this_method": false}, "notes_on_the_results": {"notes": ["The remaining notes are on the crystal's structure and ground state.", "The magnetic order is undecided, since the lowest states are too close to rank with confidence."]}, "run_times": {"this_property": ["Our DFT code, r²SCAN+rVV10 single point with Bader charges (58 atoms, 90 k-points, spin-polarised): 85 s on 16 vCPUs (AMD EPYC)."]}}